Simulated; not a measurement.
{"formula": "BaLu2O4", "space_group": "Pnma", "property": "vacancy", "of": {"defect": "Lu vacancy", "site": ["Lu", "4c", 0.0724, 0.25, 0.3897], "charge": 0}, "method": {"name": "r²SCAN supercell, relaxed in a fixed cell", "program": "dft", "known_error": "In 25 pure metals the vacancy's energy was 0.3 eV from the measured one on average and up to 1.1 eV off, and five vacancies other than O's in compounds with a gap were 0.2 to 1.1 eV too low; no alloy or metallic compound was checked, and of magnetic compounds only two oxides, whose O vacancies were 0.3 and 0.9 eV too high."}, "notes": ["It is in a supercell of 84 atoms that repeats every 10.1 Å.", "In the compound the chemical potential of Lu is at most its element's, and wherever it is lower, the vacancy costs less by as much.", "Only the neutral defect was calculated, though in a crystal with a gap a charged one may cost less.", "An element's sites are numbered in the order in which the structure lists them.", "The remaining notes are on the crystal's structure and ground state.", "The gap in r²SCAN is typically 20 to 30% too narrow, by our tests."], "caution": "Some of these results are doubtful; see the notes after them.", "values": {"formation_energy_with_its_atom_put_in_its_element_eV": 12.71, "the_same_with_no_atom_moved_eV": 14.74, "element_as": "hcp Lu (space group P6_3/mmc, ferromagnetic in r²SCAN, unlike the real metal; the moments lower that metal by about 25 meV per Lu atom)", "change_of_net_moment_muB": null}, "structure": {"cell": {"a": 10.299, "b": 3.379, "c": 11.93}, "sites": [["Ba", "4c", 0.2463, 0.25, 0.1499], ["Lu", "4c", 0.0724, 0.25, 0.3897], ["Lu", "4c", 0.0782, 0.25, 0.8921], ["O", "4c", 0.07, 0.25, 0.5738], ["O", "4c", 0.2908, 0.25, 0.8461], ["O", "4c", 0.3866, 0.25, 0.5179], ["O", "4c", 0.4804, 0.25, 0.2825]], "relaxed_in": "r²SCAN", "starting_structure": "a calculated one from the Materials Project"}, "ground_state": {"method": "r²SCAN", "program": "dft", "energy_above_hull_meV_per_atom": 0, "magnetic_order": "none"}, "notes_on_the_results": {"notes": ["Of the sites that DFT relaxed, the cheapest is Lu1.", "Relaxing moves the nearest atoms: 6 O by 0.23 to 0.37 Å outwards. One further Ba atom moves by 0.7 Å.", "It has a moment of 2.38 μB. This cell's electrons don't divide between the spins in whole numbers, as a lone defect's would, so its moment is unsure. The crystal's gap in r²SCAN is 3.54 eV, and the vacancy leaves 1.0 empty states in it, about 0.4 eV above the valence band, and 2.0 holes in the valence band or near it. Electrons or holes crowd the band of so small a cell, and an estimate of that, 0.07 eV, has been taken off the energy.", "Many real oxides, nitrides and halides trap a hole on one or two anions beside a cation's vacancy, and a functional without exact exchange tends to spread it. So such a vacancy's empty levels may lie much deeper in the gap, and nothing here shows that it is a shallow acceptor.", "A learned potential (PET-OMat) gave DFT its first guesses. It also pushed the atoms around this vacancy to look for other minima, and the lowest that it reached in that way led DFT to a higher form. From the undistorted crystal, DFT reached the same energy. Eight further starting structures for DFT had a new bond between two of the vacancy's anions. Those gave no clearly lower form. Also relaxed: Lu1 from a pushed guess, 0.10 eV higher (its largest move is O's 0.99 Å and its shortest new contact is O–O at 1.49 Å); Lu1 from a starting structure with bonded anions, 0.58 eV higher (its largest move is O's 2.07 Å and its shortest new contact is O–O at 1.38 Å); Lu2 from its first guess, 0.64 eV higher (its largest move is Ba's 0.48 Å); Lu1 from a starting structure with bonded anions, 0.68 eV higher; Lu2 from a starting structure with bonded anions, 0.78 eV higher; Lu2 from a starting structure with bonded anions, 0.81 eV higher; Lu2 from a starting structure with bonded anions, 0.96 eV higher; Lu1 from a starting structure with bonded anions, 1.31 eV higher; Lu2 from a starting structure with bonded anions, 1.41 eV higher.", "The remaining notes are on the crystal's structure and ground state.", "Learned potentials relaxed some other structures of this formula and put them higher, and DFT didn't calculate them, so one may still be lower."]}, "run_times": {"this_property": ["The learned potential PET-OMat, relaxations of a supercell with a vacancy (83 atoms, 2 defect positions): 75 s on 16 vCPUs (AMD EPYC).", "r²SCAN relaxation in a fixed cell, 25 runs (4 k-points): from 39 s (83 atoms, 4 steps) to 4.1 min (83 atoms, spin-polarised, 12 steps) on 16 vCPUs (AMD EPYC), summing to 42 min.", "r²SCAN single point, 33 runs: from 15 s (28 atoms, 81 k-points) to 3.4 min (83 atoms, 3×3×3 k-mesh, spin-polarised) on 16 vCPUs (AMD EPYC), summing to 35 min.", "r²SCAN single point (28 atoms, 12 k-points): 20 s on 4 vCPUs (AMD EPYC).", "Together these used 21 vCPU-hours.", "Its runs, timed or not, include those on the perfect crystal, but not any shared ones behind its element's energy."]}}